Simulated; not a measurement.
{"material": "amorphous Si₆₉Mg₃₁ oxynitride with 64% N", "nominal_atomic_percent": {"Mg": 13.59, "N": 35.93, "O": 20.21, "Si": 30.26}, "how_its_cells_were_made": "The learned potential PET-MAD-S 1.6 cooled 6 melts of about 100 atoms (starting temperature 3500 to 4000 K) at 78 to 89 K/ps, with its pressure corrected to DFT's, to 45% of their starting temperature, and then to 300 K in a few ps. VASP, in r²SCAN+rVV10 without spin, then relaxed each glass's atoms and volume at 0 K. Springs kept the hot anions from pairing. So fast a quench leaves more disorder than a real glass has, and the composition may really crystallise or unmix.", "cell": "Number 4 of 6. One cell's values scatter about the glass's.", "atoms_in_the_cell": {"Mg": 14, "N": 36, "O": 20, "Si": 30}, "structure": {"method": "A learned potential's quench, last relaxed in r²SCAN+rVV10 by our DFT code.", "cubic_cell_side_angstrom": 10.471, "positions_angstrom": {"Mg": [[2.09, 7.11, 5.36], [2.51, 10.4, 7.93], [7.56, 4.21, 8.38], [3.28, 3.44, 1.47], [6.23, 10.25, 7.16], [0.55, 3.37, 2.27], [8.77, 5.63, 0.06], [4.72, 7.89, 6.29], [0.95, 8.48, 2.65], [9.49, 0.48, 2.05], [4.41, 0.32, 1.41], [4.97, 2.01, 9.4], [7.47, 7.17, 7.3], [4.49, 5.42, 3.49]], "N": [[7.4, 3.24, 6.66], [9.89, 1.73, 5.62], [4.78, 4.73, 1.46], [8.56, 5.99, 8.49], [0.43, 10.38, 3.52], [7.19, 0.59, 5.53], [2.09, 3.13, 5.97], [8.57, 5.19, 3.53], [0.84, 6.03, 9.18], [3.02, 0.86, 4.32], [7.62, 10.31, 3.21], [6.14, 5.31, 4.78], [10.38, 5.46, 1.6], [7.67, 10.02, 8.76], [4.79, 2.84, 5.61], [9.19, 3.62, 9.88], [0.56, 4.24, 4.28], [1.14, 7.84, 0.74], [5.62, 6.39, 7.76], [2.76, 9.72, 2.16], [1.51, 10.04, 6.13], [7.34, 7.86, 3.68], [0.29, 6.86, 6.82], [4.08, 6.33, 9.78], [7.34, 2.75, 4.19], [10.06, 10.08, 0.12], [1.6, 1.75, 1.76], [3.28, 3.46, 3.42], [3.81, 7.01, 2.27], [3.49, 8.5, 4.59], [9.25, 2.55, 2.25], [7.33, 3.81, 1.41], [2.96, 7.03, 7.31], [10.34, 3.92, 7.42], [9.34, 9.2, 5.5], [0.25, 7.11, 4.06]], "O": [[1.25, 2.53, 9.59], [9.7, 1.38, 8.45], [6.04, 3.63, 9.6], [2.14, 0.0, 9.97], [3.76, 4.32, 7.77], [6.66, 8.63, 6.1], [5.71, 8.43, 9.45], [3.66, 1.74, 7.92], [7.31, 8.9, 0.91], [5.29, 1.47, 3.21], [8.45, 6.67, 5.64], [6.68, 6.03, 0.02], [3.01, 5.56, 4.83], [4.16, 9.91, 6.69], [5.59, 0.34, 10.35], [8.15, 1.27, 0.23], [5.27, 9.26, 2.47], [1.25, 8.74, 8.65], [2.31, 5.18, 0.87], [3.61, 1.96, 0.28]], "Si": [[2.02, 1.51, 0.14], [10.23, 5.64, 3.33], [3.77, 6.01, 0.95], [6.64, 9.62, 10.03], [8.97, 0.35, 9.52], [3.55, 2.98, 6.88], [1.02, 6.18, 0.46], [6.09, 4.49, 0.51], [6.87, 8.94, 2.47], [7.49, 6.24, 4.33], [3.06, 9.97, 5.4], [2.29, 4.17, 4.58], [1.94, 0.51, 2.94], [0.96, 9.19, 10.23], [6.3, 3.74, 5.44], [0.12, 10.47, 5.23], [4.06, 2.18, 4.17], [7.7, 9.32, 4.92], [8.52, 2.78, 0.69], [5.66, 6.83, 9.42], [10.28, 2.87, 8.83], [10.09, 5.62, 7.95], [8.12, 3.65, 2.92], [3.97, 5.9, 8.08], [8.19, 2.04, 5.77], [3.78, 8.55, 2.89], [6.76, 1.13, 3.9], [1.47, 7.23, 8.06], [0.38, 3.21, 5.89], [9.87, 7.54, 5.5]]}}, "density": {"method": "The volume that VASP's r²SCAN+rVV10 gave after the learned potential's quench.", "known_error": "It was 4% from the measured density (root mean square) in 45 oxide glasses and dense films.", "g_per_cm3": 2.9}, "thermal_conductivity": {"method": "Calculated by the harmonic theory of Allen and Feldman, in r²SCAN+rVV10 without spin, by our plane-wave PAW DFT code. That relaxed the cell's atoms again at its volume, to 0.003 eV/Å, and found its force constants by perturbation theory, at 500 eV and Γ. They were interpolated to 4×4×4 wavevectors, with the long-ranged forces of the Born charges. A mode's diffusivity sums its couplings to the others by the heat flux, and we gave that sum's delta function a Gaussian's standard deviation of 1.6 meV, which is four spacings of the lower half of the modes. The modes have Bose–Einstein statistics, and the structure is frozen at every temperature. Anharmonicity, the long free paths of sound waves, any electrons' heat and a film's interfaces are left out.", "known_error": "It usually reads low, and it failed its check on films. For about 55 bulk oxide glasses at room temperature, it gave a median 0.8 of the measured value, and 0.65 to 1.1 for eight in ten. About a quarter of those were measured as diffusivities, which we multiplied by our own heat capacities. For 19 oxide and nitride films the median was 0.8 too, but that range was 0.5 to 1.6, and it predicted the changes between one laboratory's films no better than assuming none. In–Zn and In–Ga–Zn oxides read 0.45 to 0.75, and no oxide of Hf or Zr could be checked. Other temperatures are nearly unchecked, and the cold values can be much lower still, as Si₃N₄'s was at 100 K.", "cautions": ["Some of these results are doubtful; see the notes after them."], "at_300_k_w_per_m_k": 1.25, "along_x_y_and_z_at_300_k_w_per_m_k": [1.26, 1.31, 1.16], "by_temperature_w_per_m_k": {"100 K": 0.499, "150 K": 0.778, "200 K": 0.984, "250 K": 1.13, "300 K": 1.25, "400 K": 1.39, "500 K": 1.48, "600 K": 1.54}, "notes_on_the_results": {"cautions": ["In this cell, halving or doubling the Gaussian changes the value at 100 K by 10%."]}}, "dielectric_response": {"method": "Perturbation theory in r²SCAN+rVV10 by our DFT code, on a shifted 2×2×2 mesh, with the ions' part from the harmonic modes at Γ. One soft mode can dominate that part in a cell.", "known_error": "These weren't themselves checked against measurements. In 356 oxide cells both constants were a median 2% above those of a method in VASP, whose static constant erred by about 25% against measured oxides. That one was 1.6 to 1.8 times too high for five of nine films with much La or Zr, and only 0.4 to 0.6 of the four highest measured constants, those of Nb₂O₅, SrTa₂O₆, LaLuO₃ and a bismuth borate.", "electronic_dielectric_constant": 3.48, "static_dielectric_constant": 8.25, "mean_born_charges_e": {"Mg": 2.08, "N": -2.32, "O": -1.96, "Si": 3.12}}, "run_times": ["r²SCAN+rVV10 relaxation, perturbation theory with a field and Allen–Feldman sums in our DFT code (100 atoms): 328 s on 16 vCPUs (AMD EPYC)."]}